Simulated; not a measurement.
{"formula": "Y2Co17C", "space_group": "C2/m", "property": "plasma frequency and Fermi velocity", "method": {"name": "r²SCAN", "program": "The DFT code and BoltzTraP2 26.3.1", "known_error": "In our tests on 28 metals, its plasma frequencies missed the measured ones by 13% in the median and were mostly too high, most of all in the magnets Fe and FeSn, at 1.7 and 2.6 times the measured."}, "notes": ["BoltzTraP2 interpolated the bands from 5298 irreducible k-points. The sums over the Fermi surface are at 300 K, without spin–orbit coupling. The plasma frequency is Drude's, unscreened. All electrons are taken to have one mean free path λ, which isn't calculated. Correlations that make electrons heavier are left out.", "These are the figures of the magnetic order that is given, and can change much with that order.", "The remaining notes are on the crystal's structure and ground state.", "r²SCAN puts the magnetic metals Cr, Fe and Co too low in energy beside many of their compounds, so one that has been made can seem unstable, most of all where that element is among its competing phases.", "r²SCAN can give a metal moments that are too large, or that the real one lacks, and can choose the wrong order."], "structure": {"cell": {"a": 9.454, "b": 8.436, "c": 6.216, "beta": 99.2}, "sites": [["Y", "4i", 0.3415, 0, 0.1476], ["Co", "2a", 0, 0, 0], ["Co", "4f", 0.25, 0.25, 0.5], ["Co", "4h", 0, 0.279, 0.5], ["Co", "4i", 0.0938, 0, 0.4041], ["Co", "4i", 0.344, 0, 0.65], ["Co", "8j", 0.0981, 0.2435, 0.1531], ["Co", "8j", 0.1438, 0.1429, 0.7897], ["C", "2d", 0, 0.5, 0.5]], "relaxed_in": "r²SCAN", "starting_structure": "a calculated one from the Materials Project"}, "values": {"plasma_frequency_eV": 2.72, "rms_fermi_velocity_1e5_m_per_s": 2.13, "resistivity_times_mean_free_path_1e-16_ohm_m2": 19.5, "lowest_plasma_frequency_eV": 2.42, "highest_plasma_frequency_eV": 3.19, "resistivity_times_mean_free_path_along_best_axis_1e-16_ohm_m2": 16.1, "resistivity_times_mean_free_path_along_worst_axis_1e-16_ohm_m2": 23.3, "spin_polarisation_of_current_percent": 63}, "ground_state": {"method": "r²SCAN", "program": "dft", "energy_above_hull_meV_per_atom": 54, "magnetic_order": "ferromagnetic"}, "notes_on_the_results": {"notes": ["The plasma frequency is 3.19 eV at 17° from [10−1], 2.48 along b and 2.42 at 6° from [101], with a root mean square of 2.72.", "The resistivity times λ is 16.1 × 10⁻¹⁶ Ω m² at 4° from [10−1], 20.5 along b and 23.3 at 20° from [101], with a harmonic mean of 19.5.", "The mean plasma frequency is 2.46 eV for the majority spin and 1.16 eV for the minority spin, which add in squares. In these sums the two spins have 0.17 and 0.59 states per eV and atom, with root-mean-square velocities of 4.10 and 1.03 × 10⁵ m/s. With one relaxation time, the current's spin polarisation is 63%, in favour of the majority spin."]}, "run_times": {"this_property": ["r²SCAN single point with band energies, 47 runs (20 atoms, 384 k-points, spin-polarised): from 52 s (bands at 211 k-points) to 4.5 min (bands at 160 k-points) on 16 vCPUs, summing to 1.8 h.", "BoltzTraP2, band interpolation and Boltzmann transport, 4 runs (20 atoms, 26 bands): from 5 s (88 irreducible k-points) to 21 s (1,904 irreducible k-points) on 4 vCPUs (AMD EPYC), summing to 39 s.", "BoltzTraP2, band interpolation and Boltzmann transport (20 atoms, 27 bands, 5,298 irreducible k-points): 94 s on 32 vCPUs (AMD EPYC).", "Together these used 30 vCPU-hours."]}}